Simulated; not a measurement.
{"step": "Al(N(CH3)2)2(iPr-amd)* → Al(N(CH3)2)(iPr-amd)* + N(CH3)2*", "abbreviations": {"iPr-amd": "N,N'-diisopropylacetamidinate, C8H17N2"}, "face": "η₂-CuAl(001)", "about": "Part of a network of reactions for the thermal atomic layer deposition of CuAl on itself. The slab was cut from the crystal at rev-vdW-DF2's lattice (a = 12.064, b = 4.085, c = 6.914 Å), and is 11.3 Å thick, with its lowest 70% of atoms held and Al and Cu outermost. That cell is monoclinic, with β = 124.9°. In rev-vdW-DF2 it had the lowest surface energy of 43 endings of 6 low-index faces that aren't polar, each in its smallest cell, at chemical potentials midway between those of the film's equilibria with its two neighbouring solids. In rev-vdW-DF2's tests of this slab with Cl, CO and an adatom, a finer k-mesh than the energies' moved an energy of adsorption by up to 0.02 eV (1.6%), a wider cell (where the site was the same) by 0.01 eV (1.1%), and more held layers by 0.05 eV (3.6%), where the percentages are of those energies' mean size. The film is taken to be this form of the crystal, though it may grow in another, or be amorphous.", "method": "Plane-wave PAW DFT in our DFT code. rev-vdW-DF2 made the structures and vibrations, from starts that learned potentials proposed, and r²SCAN+rVV10, optB88-vdW and RPBE are single points on those structures. optB88-vdW is close kin to rev-vdW-DF2, so their agreement shows little, and RPBE has no dispersion, so it binds large fragments too weakly. A star marks what is adsorbed. Each fragment is alone in its cell on a clean face, where a film that grows is crowded and rough. Energies are electronic, with no zero-point energy unless they say so. The slab is Al72Cu66, with its lowest 96 atoms held, in a cell of 1.48 nm² by 32.5 Å, with a dipole correction. Its k-mesh is 2×2 shifted for structures and 3×3 shifted for energies, which are extrapolated from a Gaussian smearing of 0.2 eV. Each energy had a search for lower electronic states. rev-vdW-DF2's also tested for a magnet, and the other methods have spin only where it found one. Wavenumbers are with the slab held still, so by the reduced mass the stretch of a bond to one of its atoms is too low, by up to about half where that atom is much the lighter. Reactants and products are each at their lowest found, and apart, from runs that aren't among those timed here. Free molecules and solids were relaxed in rev-vdW-DF2 too, in cells and meshes of their own, and each method has one cutoff for them and the slab. Atoms count as bonded within 1.22 times the sum of their covalent radii plus 0.1 Å, and hollows of different stacking aren't told apart.", "search": "The learned potential PET-MAD began 18 scans and 40 guesses with the bonds half made, and refined the lowest, which it also tried at 24 other places. Another learned potential climbed from 32 copies of the lowest tops. DFT tried 4 of the lowest paths, and a lower one may exist. Moves between sites and conformers are taken to be faster than the step. One calculator jumped between all these structures, which is the likely cause of any warning on its trajectory's energy.", "known_errors": ["Against 15 barriers of small molecules on Ru, Rh, Ir and NiAl, derived from measurements (three are those of functionals that match molecular beams, one of them RPBE), the mean absolute error was 0.41 eV (46% of the mean size) in rev-vdW-DF2, 0.50 (55%) in r²SCAN+rVV10, 0.35 (39%) in optB88-vdW and 0.16 (18%) in RPBE. On average rev-vdW-DF2 put the 7 from the gas 0.56 eV (77%) too low, the 5 splittings on the surface 0.29 eV (31%) too low and the 3 recombinations 0.28 eV (22%) too high. In rev-vdW-DF2, 29 differences between them of over 0.2 eV (0.87 on average) were 58% off, and 86% had the right sign. So rev-vdW-DF2 missed our pass mark (0.2 eV and 25%, with differences under 50% off and 85% right in sign). RPBE met it. Trends between faces are barely tested. No measured case had a halogen, a precursor or a large ligand, or was on Mo or a silicide.", "In all 26 whole reactions that were checked against tabulated enthalpies (of metal halides, carbonyls and RuO₄), all four methods put the way from the gaseous precursor to the film too far uphill, by a mean 1.6 to 1.9 eV a molecule (47% to 57% of the mean size). Their spread doesn't show this error, and how it's shared among the steps is unknown.", "A random 162 steps were searched again on PET-MAD alone, about three times as hard and from another seed. In rev-vdW-DF2 its top was over 0.1 eV lower (about 14% of a typical barrier) in 24, and that much higher in 11. Only 10 of the lower ones were converged saddles that lead to the products, and those were at most 0.5 eV lower.", "As a test of the program alone, VASP made r²SCAN+rVV10 single points on the same structures for 1099 steps of smaller fragments without spin. Its barriers differed from our DFT code's by a mean 0.004 eV (0.6% of their mean size), and by at most 0.03."], "outcome": "The top is a saddle that was converged on DFT's forces, with a negative curvature along its mode. DFT relaxations from its two sides gave the structures before and after it. Those could stop at 0.05 eV/Å, so either may be a shelf and no true minimum.", "top_above_the_reactants_eV": {"rev-vdW-DF2": 0.43, "r²SCAN+rVV10": 0.52, "optB88-vdW": 0.41, "RPBE": 0.46, "range": "0.11 eV, 24% of their mean size (0.11 eV without RPBE)"}, "top_above_the_free_molecule_eV": {"rev-vdW-DF2": -2.15, "r²SCAN+rVV10": -2.33, "optB88-vdW": -2.34, "RPBE": 0.1, "range": "2.44 eV, 141% of their mean size (0.19 eV without RPBE)", "signs": "differ, but only by RPBE's"}, "reaction_energy_eV": {"rev-vdW-DF2": -0.09, "r²SCAN+rVV10": 0.01, "optB88-vdW": -0.1, "RPBE": -0.28, "range": "0.29 eV, 242% of their mean size (0.11 eV without RPBE)", "signs": "too near zero to tell"}, "rates": {"about": "By transition-state theory, at kT/h over the highest in free energy of the top and the two sides, with no tunnelling, diffusion or count of equivalent paths. Where two fragments meet, a constant is per site, and is to be multiplied by both coverages. The adsorbate's atoms vibrate harmonically on a rigid slab, with imaginary modes and those under 50 cm⁻¹ raised to that, which understates the entropy of what is loosely bound.", "°C": [200, 300, 400], "forward": {"rev-vdW-DF2_zero_point_change_to_the_top_eV": -0.05, "rev-vdW-DF2_prefactor_over_the_top_at_300_°C_per_s": "4.9e+12", "log10_rate_constant_per_s": {"rev-vdW-DF2": [8.6, 9.4, 9.9], "r²SCAN+rVV10": [7.7, 8.6, 9.2], "optB88-vdW": [8.8, 9.5, 10.0], "RPBE": [8.3, 9.1, 9.6], "range": [1.1, 0.9, 0.8], "range_without_RPBE": [1.1, 0.9, 0.8]}}, "backward": {"rev-vdW-DF2_zero_point_change_to_the_top_eV": -0.01, "rev-vdW-DF2_prefactor_over_the_top_at_300_°C_per_s": "1.6e+12", "log10_rate_constant_per_s": {"rev-vdW-DF2": [6.8, 7.7, 8.4], "r²SCAN+rVV10": [7.0, 7.9, 8.5], "optB88-vdW": [6.9, 7.8, 8.5], "RPBE": [4.4, 5.8, 6.7], "range": [2.6, 2.1, 1.8], "range_without_RPBE": [0.2, 0.2, 0.1]}}, "from_the_gas": {"about": "Of an ideal gas that is trapped at every collision, and then either leaves or takes this step, on 15 sites a nm².", "collisions_per_site_and_s_at_10_Pa": [5000.0, 4600.0, 4200.0], "log10_chance_per_collision": {"rev-vdW-DF2": [0.0, 0.0, 0.0], "r²SCAN+rVV10": [0.0, 0.0, 0.0], "optB88-vdW": [0.0, 0.0, 0.0], "RPBE": [-11.1, -10.8, -10.5], "range": [11.1, 10.8, 10.5], "range_without_RPBE": [0.0, 0.0, 0.0]}}}, "in_rev-vdW-DF2": {"apart": {"Al(N(CH3)2)2(iPr-amd)*": "Al to 2 Al and 1 Cu; N to 1 Al (×2)", "Al(N(CH3)2)(iPr-amd)*": "Al to 1 Al and 1 Cu; N to 1 Al", "N(CH3)2*": "N to 2 Al"}, "along_the_path": {"before": {"eV_against_the_top_on_the_structures_mesh": -0.4, "parting_Al1–N42_Å": 1.99, "bonded": "Al to 2 Al and 1 Cu; N to 1 Al (×2)"}, "top": {"eV_against_the_top_on_the_structures_mesh": 0.0, "parting_Al1–N42_Å": 2.71, "bonded": "Al to 2 Al and 1 Cu; N to 1 Al (×2)"}, "after": {"eV_against_the_top_on_the_structures_mesh": -0.08, "parting_Al1–N42_Å": 3.77, "bonded": "Al to 1 Al and 1 Cu; N to 1 Al (×2)"}}, "at_the_top": {"bonds_to_the_slab_Å": {"Al1–Cu(s)": [2.44], "Al1–Al(s)": [2.88, 3.11], "N33–Al(s)": [2.02], "N42–Al(s)": [1.91]}, "own_bonds_Å": {"Al1–C6": 2.42, "C2–C6": 1.5, "Al1–N7": 2.01, "C6–N7": 1.33, "N7–C8": 1.46, "C8–C10": 1.53, "C8–C14": 1.53, "Al1–N18": 1.95, "C6–N18": 1.35, "N18–C19": 1.46, "C19–C21": 1.54, "C19–C25": 1.54, "Al1–N33": 1.99, "C29–N33": 1.48, "N33–C34": 1.48, "C38–N42": 1.46, "N42–C43": 1.46}, "bader_charge_e": -0.55, "bader_charges_e": {"Al1": 2.11, "C2": 0.02, "C6": 0.98, "N7": -1.33, "C8": 0.38, "C10": 0.01, "C14": 0.02, "N18": -1.34, "C19": 0.39, "C21": 0.02, "C25": 0.02, "C29": 0.29, "N33": -1.48, "C34": 0.31, "C38": 0.32, "N42": -1.36, "C43": 0.31}, "work_function_eV": {"clean": 4.1, "with_it": 2.9}, "d_band_centre_of_the_bonded_atoms_when_clean_eV": -3.42, "largest_move_of_a_slab_atom_Å": 0.39, "wavenumbers_cm-1": "59i 38 46 51 69 77 85 99 107 112 122 131 137 164 167 172 175 190 209 215 216 221 230 233 242 249 251 262 277 281 292 296 315 343 357 367 400 407 425 436 438 474 496 503 576 591 683 779 797 854 893 895 897 906 916 917 921 992 1010 1018 1029 1060 1067 1074 1096 1098 1105 1109 1111 1127 1133 1137 1150 1199 1201 1220 1277 1305 1310 1326 1341 1344 1350 1364 1366 1371 1378 1397 1400 1404 1405 1408 1417 1420 1423 1425 1427 1430 1432 1435 1439 1441 1445 1446 1448 1456 1460 1474 1510 2753 2757 2774 2885 2892 2894 2921 2930 2939 2939 2944 2948 2950 2966 2969 2985 2987 2987 2992 3000 3007 3010 3011 3015 3023 3024 3027 3050 3085", "structure_Å": "Al1 0.00 0.00 2.38; C2 1.12 -1.78 5.69; H3 0.84 -1.20 6.57; H4 0.59 -2.74 5.73; H5 2.20 -1.98 5.72; C6 0.74 -1.06 4.42; N7 1.42 -1.11 3.28; C8 2.59 -1.92 2.99; H9 2.74 -1.81 1.89; C10 2.40 -3.42 3.24; H11 3.21 -3.99 2.74; H12 1.44 -3.77 2.81; H13 2.43 -3.68 4.31; C14 3.89 -1.40 3.61; H15 3.90 -1.50 4.71; H16 4.75 -1.98 3.22; H17 4.07 -0.35 3.36; N18 -0.36 -0.30 4.27; C19 -1.31 0.07 5.32; H20 -2.10 0.61 4.77; C21 -1.99 -1.12 6.02; H22 -1.34 -1.59 6.77; H23 -2.29 -1.88 5.29; H24 -2.89 -0.77 6.55; C25 -0.74 1.07 6.34; H26 -1.54 1.43 7.01; H27 -0.31 1.94 5.83; H28 0.04 0.63 6.97; C29 0.07 2.90 2.86; H30 0.09 2.80 3.95; H31 -0.97 2.91 2.51; H32 0.52 3.88 2.60; N33 0.83 1.80 2.22; C34 2.20 1.84 2.76; H35 2.67 2.82 2.56; H36 2.21 1.65 3.85; H37 2.82 1.07 2.27; C38 -3.48 1.61 2.69; H39 -3.54 1.53 3.79; H40 -4.53 1.55 2.31; H41 -3.09 2.60 2.42; N42 -2.64 0.55 2.12; C43 -3.20 -0.74 2.51; H44 -4.24 -0.88 2.11; H45 -3.28 -0.83 3.61; H46 -2.58 -1.57 2.14; Al(s) 0.62 1.78 0.21; Cu(s) -0.15 -0.64 0.03; Al(s) -2.16 0.79 0.29"}}, "notes": ["Whatever has over nine atoms other than H is in a wider cell than the rest. Each energy is taken against its own cell's clean slab.", "No barrier was sought between the gas and its adsorbed state."], "run_times": ["a search for a fragment's poses with the learned potential PET-MAD (184 atoms): 2,266 s on 16 vCPUs (AMD EPYC).", "a search for a step's saddles with the learned potential PET-MAD (184 atoms): 3,263 s on 16 vCPUs (AMD EPYC).", "rev-vdW-DF2 search for a saddle and its ends in our DFT code, with the learned potential PET-MAD choosing the steps, 2 runs (184 atoms): 1,956 to 1,990 s each on 16 vCPUs (AMD EPYC, Intel Xeon).", "rev-vdW-DF2 relaxation of a slab in our DFT code (138 atoms): 83 s on 16 vCPUs (AMD EPYC).", "rev-vdW-DF2 single point on a slab in our DFT code, with a search for lower electronic states, 2 runs (138 atoms): 90 to 784 s each on 16 vCPUs (AMD EPYC).", "r²SCAN+rVV10 single point on a slab in our DFT code, with a search for lower electronic states, 2 runs (138 to 184 atoms): 339 to 441 s each on 16 vCPUs (AMD EPYC).", "optB88-vdW single point on a slab in our DFT code, with a search for lower electronic states, 2 runs (138 to 184 atoms): 152 to 169 s each on 16 vCPUs (AMD EPYC).", "RPBE single point on a slab in our DFT code, with a search for lower electronic states, 2 runs (138 to 184 atoms): 105 to 117 s each on 16 vCPUs (AMD EPYC).", "searches for saddles and their ends with a learned potential, and not DFT (184 atoms): 16 s on one shared H100.", "a run of our DFT code that needed more memory (184 atoms): 339 s on 16 vCPUs (AMD EPYC).", "rev-vdW-DF2 single point on a slab in our DFT code, with a search for lower electronic states (184 atoms): 361 s on 32 vCPUs (AMD EPYC).", "rev-vdW-DF2 force constants of an adsorbate by finite differences in our DFT code, 8 runs (184 atoms): 1,164 to 2,973 s each on 16 vCPUs (AMD EPYC, Intel Xeon)."]}